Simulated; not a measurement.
{"property": "adsorption energy", "adsorbate": "GaMe3", "adsorbate_name": "trimethylgallium", "adsorbate_formula": "C3H9Ga", "surface": "bare amorphous Al₂O₃", "series": ["Adsorption of the compounds MMe3 on bare amorphous Al₂O₃, changing the central atom M", "Adsorption of GaMe3 on bare Al₂O₃, changing its form and face", "Adsorption of GaMe3 on amorphous Al₂O₃, changing how the surface is ended"], "definition": "The energy of the slab with one adsorbate, less those of the relaxed clean slab and the free adsorbate, so that a negative one means binding. It has no zero-point, thermal or spin–orbit term.", "method": "Plane-wave PAW DFT in our DFT code, with a dipole correction and Gaussian smearing of 0.01 eV, extrapolated to none. r²SCAN+rVV10 relaxed the slabs at a cutoff of 570 eV with the Γ point. rev-vdW-DF2, RPBE-D3, HSE06-D3 and ωB97M-V are self-consistent single points on those structures, at 510 eV (570 for ωB97M-V). D3 is the dftd3 library's, with zero damping for RPBE and Becke–Johnson damping for HSE06. VASP 6.6.1 repeated the main single points at 600 eV, from two starts of the spins and with a free moment. The free adsorbate is in a box, at Γ, relaxed from a conformer that the learned potential OrbMol chose. Our DFT code's cutoffs are the middle of a smooth edge, and its single points have its search for lower electronic states. The slab's runs have no spin, and that with the adsorbate was tested for a magnetic state.", "slab": "The slab was cut from a glass that the learned potential PET-MAD-S 1.6 quenched from the melt, and that r²SCAN+rVV10 relaxed to zero stress. Its lower part is held, and carries three split water molecules. That potential placed the water, and annealed the slab, and r²SCAN+rVV10 then chose among several forms. Its cell has 36 Al, 57 O and 6 H, and one adsorbate on one side, which is 0.90 per nm².", "search": "The learned potential PET-MAD with D3 and another learned potential proposed poses from 240 starts and 48 further moves. DFT took a few steps in 12 trials, and went on to relax 6. The search was for the whole molecule, and didn't look for its reactions, whose products may lie much lower. Starts were put in contact, so a barrier may lie between the gas and a structure here.", "known_errors": "Against 25 measured energies of small molecules on bare MgO, TiO₂ and ZnO, r²SCAN+rVV10 passed our check. It missed them by 0.12 eV on average (20% of their mean), always binding too strongly, and changes between like cases by 0.08 eV (23%). The other methods' errors in the energies were 9% in rev-vdW-DF2, 17% in RPBE-D3, 24% in HSE06-D3 and 19% in ωB97M-V. None of those adsorbates had Ga, so this case counts as unchecked. In 76 adsorptions of molecules on silicon and, less often, its oxide and nitride, mostly weak ones, the mean differences from our values corrected to CCSD(T) were 8% (0.05 eV) for r²SCAN+rVV10, 10% for rev-vdW-DF2, 12% for ωB97M-V, 15% for RPBE-D3 and 17% for HSE06-D3. In 70 random cases, two searches that were at least as thorough as this one differed by over 0.05 eV in five (by up to 1.2 eV, or about 50%), and in a sixth only one of them found a minimum with the molecule whole. So a lower structure is missed in a few per cent or more. In 25 cases, 1.3 to 2 times the area moved the energy by 0.02 eV on average (1%), and 0.19 at most. In 27 cases on nine crystalline faces, a slab half as thick again moved it by 0.01 eV on average (1%) and 0.08 at most, but on rutile TiO₂(110) the thickness moved it by up to 0.3 eV (12%). ", "notes": ["This is one patch of 1.1 nm² of one glass, whose sites differ from each other and from other patches'."], "doubts": ["Some of these results are doubtful; see the notes after them."], "adsorption_energy_eV": {"r²SCAN+rVV10": -1.92, "rev-vdW-DF2": -1.68, "RPBE-D3": -1.59, "HSE06-D3": -1.97, "ωB97M-V": -1.84, "r²SCAN+rVV10 in VASP": -1.94}, "agreement": "The 5 functionals agree on the sign. They span 0.38 eV, or 20% of r²SCAN+rVV10's value.", "lower_product_from_another_start": {"about": "So in r²SCAN+rVV10 the whole adsorbate is at best metastable. The barrier to this wasn't calculated and may be high, and other products may lie lower.", "binding": "It is split into C2H6Ga (bonded to the surface's O) and CH3 (bonded to the surface's Al). Within the adsorbate 1 Ga–C bond opened. Within the slab 1 Al–O bond opened and 3 Al–O bonds formed.", "energy_from_the_same_zero_eV": {"r²SCAN+rVV10": -2.38, "rev-vdW-DF2": -2.18, "RPBE-D3": -2.03, "HSE06-D3": -2.37, "ωB97M-V": -2.44}}, "in_r²SCAN+rVV10": {"geometry": {"about": "A bond here is a distance within 0.4 Å of the sum of two covalent radii, or 0.3 Å with H.", "binding": "Its Ga is bonded to 1 O of the surface; 1 of its C is bonded to 1 Al of the surface.", "bonds_to_the_surface": {"adsorbate Ga (which had bonds to 3 C) to surface O (which had bonds to 2 Al)": {"ang": [1.91], "bond_index_ICOBI": [0.54]}, "adsorbate C (which had bonds to 1 Ga and 3 H) to surface Al (which had bonds to 3 O)": {"ang": [2.03], "bond_index_ICOBI": [0.56]}}, "height_of_its_lowest_C_over_the_outermost_O_ang": 1.85, "its_most_changed_bonds_free_and_adsorbed_ang": {"Ga–C": [[1.96, 2.436], [1.96, 1.944], [1.96, 1.949]]}, "angles_free_and_adsorbed_deg": {"at its bonded Ga": [[119.9, 120.0, 120.1], [98.0, 108.3, 134.5]]}, "largest_move_in_the_slab_but_for_H_ang": {"Al": 0.45}, "shortest_distance_to_its_periodic_images_ang": 5.3}, "parts_of_the_energy_eV": {"straining_the_slab": 0.9, "straining_the_adsorbate": 1.92, "between_its_periodic_images_without_the_slab": -0.01, "joining_the_two_in_those_shapes": -4.73}, "rVV10's_term_within_the_whole_eV": -0.28, "bader_charges_e": {"net_on_the_adsorbate's_atoms": -0.07, "at_its_closest_bonds_before_and_after": {"adsorbate Ga (which had bonds to 3 C)": [1.31, 1.45], "surface O (which had bonds to 2 Al)": [-1.68, -1.6], "adsorbate C (which had bonds to 1 Ga and 3 H)": [-0.41, -0.74], "surface Al (which had bonds to 3 O)": [2.54, 2.54]}}, "dipole_of_the_free_adsorbate_debye": 0.0, "shift_of_the_vacuum_level_on_adsorption_eV": -0.69, "other_relaxed_structures": [{"binding": "Its Ga is bonded to 1 O of the surface. Within the slab 1 Al–O bond formed.", "closest_bonds": ["adsorbate Ga (which had bonds to 3 C) to surface O (which had bonds to 2 Al), 2.10 Å"], "energy_from_the_same_zero_eV": -1.36}], "structure": {"about": "In Å, from the slab's nearest atom, with z along the outward normal.", "cell_ang": [[10.363, 0.0, 0.0], [-0.074, 10.699, 0.0], [0.0, 0.0, 31.0]], "adsorbate": ["Ga -0.08 0.18 1.90", "C -1.02 -1.37 2.62", "H -2.07 -1.35 2.31", "H -1.01 -1.38 3.71", "H -0.57 -2.29 2.25", "C 2.30 -0.32 1.85", "H 1.80 -0.79 2.71", "H 2.84 0.54 2.24", "H 3.05 -1.09 1.61", "C 0.05 2.06 2.40", "H 0.68 2.59 1.69", "H -0.94 2.51 2.38", "H 0.46 2.18 3.40"], "nearest_atoms_of_the_slab": ["O 0.00 0.00 0.00", "Al 1.78 0.04 -0.08", "O 2.31 -1.26 -1.20", "O -0.07 -2.57 -0.63", "O 2.70 1.34 -0.69", "Al -1.07 -1.11 -0.98", "Al 3.99 -1.42 -1.67", "O -0.18 4.87 -0.87", "O 5.12 -0.09 -1.16", "O -2.68 -2.15 -1.15", "O 4.60 -2.92 -1.20", "O -2.31 0.27 -1.20"]}}, "orbital_levels_from_the_vacuum_eV": {"about": "A thin slab's edges differ from a thick crystal's, and may be those of either face. An empty level within 1.2 eV of the vacuum is left out.", "r²SCAN+rVV10": {"clean_slab_over_the_whole_zone": {"highest_filled": -7.2, "lowest_empty": -2.87}, "free_adsorbate": {"highest_filled": -6.41}, "with_the_adsorbate_on_the_mesh": {"highest_filled": -6.52, "lowest_empty": -2.2, "shares_of_those_on_the_adsorbate": [0.68, 0.03]}}, "HSE06": {"clean_slab_over_the_whole_zone": {"highest_filled": -8.03, "lowest_empty": -2.64}, "free_adsorbate": {"highest_filled": -7.02}, "with_the_adsorbate_on_the_mesh": {"highest_filled": -7.15, "lowest_empty": -1.97, "shares_of_those_on_the_adsorbate": [0.75, 0.03]}}}, "notes_on_the_results": {"doubts": ["It counts as whole, but has 1 Ga–C bond stretched by over 18%, and so has gone part of the way to a reaction."]}, "runs_below": "They are those on the slab with its adsorbate, and any that ran out of memory. The references' had like inputs, and are left out with their warnings. The first steps were stopped after six on purpose, which our DFT code can call a failure.", "run_times": ["relaxations with a learned potential, and not DFT (112 atoms): 41 s on one shared H100.", "search for poses with the learned potential PET-MAD-S 1.6.0 and D3 (112 atoms): 1,394 s on 16 vCPUs (AMD EPYC).", "r²SCAN+rVV10 first steps from several poses in our DFT code, 4 runs (112 atoms): 175 to 766 s each on 8 vCPUs (AMD EPYC, Intel Xeon).", "r²SCAN+rVV10 relaxation in our DFT code, 6 runs (112 atoms): 28 to 553 s each on 8 vCPUs (AMD EPYC, Intel Xeon).", "r²SCAN+rVV10 single point in our DFT code, 4 runs (112 atoms): 71 to 207 s each on 8 vCPUs (AMD EPYC, Intel Xeon).", "rev-vdW-DF2 and RPBE single points in our DFT code, 2 runs (112 atoms): 57 to 72 s each on 8 vCPUs (Intel Xeon).", "HSE06 single point in our DFT code, 2 runs (112 atoms): 238 to 246 s each on 8 vCPUs (AMD EPYC, Intel Xeon).", "ωB97M-V single point in our DFT code, 2 runs (112 atoms): 501 to 801 s each on 8 vCPUs (AMD EPYC, Intel Xeon)."]}